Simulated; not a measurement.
{"formula": "CoOBr2", "space_group": "Immm", "property": "relaxed structure and formation energy", "method": {"name": "r²SCAN+U+rVV10 (U = 2.3 eV on Co)", "program": "dft", "known_error": "On oxides and halides with a U in our tests, it missed measured formation enthalpies by 0.03 eV per atom and volumes by 2% on average. Its competing phases and elements may have used any of our builds. Put on one zero, their energies agreed within 0.13 meV per atom in nine of ten, but about one magnetic run in fifty ended in another state."}, "notes": ["A learned potential took the relaxation's first steps, and DFT finished it. No distortion of lower symmetry was looked for, except any that an order of spins or orbitals brings, so the crystal may be unstable against one.", "The hull is built from a list of measured and predicted phases of these elements, in the same method. Most of those were relaxed by a learned potential and then loosely by DFT, which in a few left the potential's cell as it was.", "The energies of the metals with a U, and of O₂, F₂ and Cl₂, each have a shift that is fitted to measured formation enthalpies.", "The states at the Fermi level are averaged over about 0.1 eV.", "The formation energy is relative to Co's fitted energy, O₂'s fitted energy and solid Br₂.", "Our list of phases has no other structure of this formula, so none was compared.", "r²SCAN+U+rVV10 can choose the wrong magnetic order, or give one to a crystal that really has none."], "caution": "Some of these results are doubtful; see the notes after them.", "values": {"formation_energy_eV_per_atom": -0.344, "energy_above_hull_meV_per_atom": 350, "band_gap_eV": 0.0, "states_at_fermi_level_per_eV_per_atom": 0.56, "unenhanced_sommerfeld_coefficient_mJ_per_K2_per_mol_of_atoms": 1.32, "density_g_per_cm3": 4.79, "volume_Å3_per_atom": 20.34, "magnetic_order": "antiferromagnetic", "kind_of_order_is_decided_in_this_method": true, "net_moment_μB_per_formula_unit": 0.0, "dimensions_of_bonding": 2, "is_polar": false, "nearest_neighbours_Å": {"Co–O": 1.75, "Co–Br": 2.58}, "neighbours": {"Co": "2 O at 1.75 Å (180° apart) and 4 Br at 2.58 Å [CoO₂Br₄ octahedron]", "O": "2 Co at 1.75 Å (180° apart)", "Br": "2 Co at 2.58 Å (92° apart)"}, "shortest_distances_of_other_pairs_Å": {"Co–Co": 3.5}, "lowest_mixture_of_other_formulas": [{"formula": "Co3O4", "space_group": "Fd-3m", "share_of_atoms": 0.438, "formation_energy_eV_per_atom": -1.294, "structure_is_from": "the Materials Project"}, {"formula": "Br2", "share_of_atoms": 0.375}, {"formula": "CoBr2", "space_group": "P-3m1", "share_of_atoms": 0.188, "formation_energy_eV_per_atom": -0.679, "structure_is_from": "the Materials Project"}], "energy_above_that_mixture_meV_per_atom": 350}, "structure": {"cell": {"a": 3.5, "b": 3.707, "c": 12.542}, "sites": [["Co", "2a", 0, 0, 0], ["O", "2b", 0, 0.5, 0.5], ["Br", "4j", 0.5, 0, 0.3573]], "relaxed_in": "r²SCAN+U+rVV10 (U = 2.3 eV on Co)", "before_relaxation": {"source": "a calculated one from the Alexandria database", "space_group": "Immm", "cell": {"a": 3.51, "b": 3.74, "c": 14.366}, "sites": [["Co", "2a", 0, 0, 0], ["O", "2b", 0, 0.5, 0.5], ["Br", "4j", 0.5, 0, 0.3739]]}}, "notes_on_the_results": {"notes": ["Through its 2 O and 4 Br, Co shares edges with 2 Co, and corners with 2 Co (Co–O–Co 180°).", "The strongest bonds, judged by their lengths, form layers, and the shortest contact between those is Br–Br at 3.71 Å.", "Occupations of the d shells' natural orbitals, out of 1 for each spin, with U = 2.3 eV on Co: Co, majority 1.00 × 4, 0.82 and minority 0.99, 0.51, 0.34, 0.32, 0.21.", "The electrons with a U may settle in several states, and this is the lowest that a search found in this cell.", "The crystal comes out as a metal with its U, which suits insulators: a U favours moments, and an order of charges or orbitals that would open a gap can be missed."]}, "run_times": {"relaxation_and_ground_state": ["The learned potential PET-OMat, first guess at the structure, which DFT may not use (4 atoms): 11 s on 4 vCPUs (AMD EPYC).", "r²SCAN+U+rVV10 single point, 14 runs: from 7 s (4 atoms, 336 k-points, light settings) to 30 s (4 atoms, 320 k-points, spin-polarised, light settings) on 4 vCPUs (Intel Xeon), summing to 3.7 min.", "r²SCAN+U+rVV10 single point, 7 runs (spin-polarised, light settings): from 8 s (8 atoms, 240 k-points) to 25 s (8 atoms, 200 k-points) on 16 vCPUs (Intel Xeon), summing to 1.7 min.", "r²SCAN+U+rVV10 search for the lowest filling of the orbitals, 2 runs (spin-polarised, light settings): 24 s (8 atoms, 18 k-points) and 30 s (4 atoms, 25 k-points) on 4 vCPUs (Intel Xeon).", "r²SCAN+U+rVV10 relaxation, 8 runs (spin-polarised): from 6 s (4 atoms, 480 k-points, 5 steps) to 2.0 min (8 atoms, 1,600 k-points, 5 steps) on 16 vCPUs, summing to 6.1 min.", "r²SCAN+U+rVV10 single point, 3 runs (4 atoms, 400 k-points, spin-polarised, light settings): 29 to 51 s each on 4 vCPUs (Intel Xeon), summing to 1.8 min.", "r²SCAN+U+rVV10 single point with band energies (8 atoms, 1,600 k-points, bands at 270 k-points, spin-polarised): 38 s on 16 vCPUs (Intel Xeon).", "Together these used 2.7 vCPU-hours."]}}